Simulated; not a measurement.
{"formula": "KNaS", "space_group": "Pnma", "property": "Seebeck coefficient against doping and temperature", "of": {"carriers": "electrons"}, "method": {"name": "Boltzmann equation at a constant relaxation time, on r²SCAN's bands with spin–orbit coupling", "program": "The DFT code and BoltzTraP2 26.3.1", "known_error": "In our only tests with gaps over 1 eV in r²SCAN, on three oxides and TiCoSb, whose gaps reach 2.2 eV, it fell short of all 14 measured coefficients, typically by a third. Our checks add no k-points between the lines that a note describes, so a value can occasionally be off by several times what they show, above all where many bands cross near an edge, as in a supercell."}, "notes": ["Each mass is that of one parabolic band with as many electrons and the same conductivity or Seebeck coefficient.", "The values without an axis are for grains of all orientations side by side.", "While one sign of carrier conducts, the coefficient depends on how the relaxation time changes with energy, and not on its length. The second set of values has scattering in proportion to the density of states, which in doped crystals missed measurements by more, nearly always falling short, and sometimes had the wrong sign.", "The highest power factor is sought among the dopings of 10¹⁷ to 10²¹ per cm³ that give the coefficient the carriers' own sign, and leave the Fermi level within 0.5 eV of the gap.", "Doping only moves the Fermi level in the static crystal's bands, which is crude at 10²¹ per cm³. Phonon drag and polarons are left out, and whether the crystal can be so doped or so heated isn't calculated.", "The remaining notes are on the crystal's structure and ground state.", "The gap in r²SCAN is typically 20 to 30% too narrow, by our tests."], "caution": "Some of these results are doubtful; see the notes after them.", "values": {"net_doping_per_cm3": [1e+18, 1e+19, 1e+20, 1e+21], "seebeck_coefficient_microvolt_per_K": {"300 K": [-345, -161, -45, null], "600 K": [-435, -242, -87, null], "900 K": [-489, -294, -122, null]}, "seebeck_coefficient_with_scattering_by_density_of_states_microvolt_per_K": {"300 K": [-299, -122, -25, null], "600 K": [-386, -196, -53, null], "900 K": [-437, -243, -79, null]}, "seebeck_coefficient_by_axis_microvolt_per_K": {"a": {"300 K": [-344, -161, -45, null], "600 K": [-435, -242, -87, null], "900 K": [-489, -294, -122, null]}, "b": {"300 K": [-344, -161, -45, null], "600 K": [-435, -242, -87, null], "900 K": [-489, -294, -122, null]}, "c": {"300 K": [-345, -161, -45, null], "600 K": [-436, -243, -87, null], "900 K": [-490, -295, -123, null]}}, "conductivity_over_relaxation_time_1e18_per_ohm_m_s": {"300 K": [0.088, 0.86, 7.8, null], "600 K": [0.084, 0.83, 7.7, null], "900 K": [0.081, 0.8, 7.5, null]}, "conductivity_over_relaxation_time_by_axis_1e18_per_ohm_m_s": {"a": {"300 K": [0.087, 0.86, 7.8, null], "600 K": [0.084, 0.83, 7.7, null], "900 K": [0.08, 0.8, 7.4, null]}, "b": {"300 K": [0.084, 0.83, 7.5, null], "600 K": [0.08, 0.8, 7.3, null], "900 K": [0.077, 0.76, 7.1, null]}, "c": {"300 K": [0.092, 0.91, 8.3, null], "600 K": [0.088, 0.88, 8.1, null], "900 K": [0.085, 0.85, 7.9, null]}}, "fermi_level_above_the_conduction_band_bottom_eV": {"300 K": [-0.04, 0.04, 0.23, null], "600 K": [-0.13, 0.0, 0.22, null], "900 K": [-0.25, -0.06, 0.21, null]}, "conductivity_mass_in_electron_masses": {"300 K": [0.32, 0.33, 0.36, null], "600 K": [0.33, 0.34, 0.37, null], "900 K": [0.35, 0.35, 0.38, null]}, "seebeck_mass_in_electron_masses": {"300 K": [0.31, 0.31, 0.33, null], "600 K": [0.32, 0.32, 0.33, null], "900 K": [0.32, 0.32, 0.33, null]}, "highest_power_factor_over_relaxation_time_1e10_W_per_m_K2_s": {"300 K": 2.3, "600 K": 6.3, "900 K": 11}, "doping_at_that_power_factor_per_cm3": {"300 K": 2e+19, "600 K": 4e+19, "900 K": 8e+19}, "seebeck_coefficient_at_that_power_factor_microvolt_per_K": {"300 K": -130, "600 K": -135, "900 K": -137}, "gap_of_these_bands_eV": 3.21}, "structure": {"cell": {"a": 7.783, "b": 4.632, "c": 8.297}, "sites": [["K", "4c", 0.0121, 0.25, 0.1845], ["Na", "4c", 0.146, 0.25, 0.5757], ["S", "4c", 0.282, 0.25, 0.8953]], "relaxed_in": "r²SCAN", "starting_structure": "a calculated one from the Materials Project"}, "ground_state": {"method": "r²SCAN", "program": "dft", "energy_above_hull_meV_per_atom": 0, "magnetic_order": "none"}, "notes_on_the_results": {"notes": ["The bands have a gap of 3.21 eV, against a gap of 3.22 eV without spin–orbit coupling.", "Within 0.3 eV of their bottom, the conduction bands have minima at Γ (one valley).", "The sums count the calculated bands' states within 1.2 eV of the band edges, with BoltzTraP2's limit on the Fermi function's argument (fd._FD_XMAX) set to 60. For the second set, our script finds the mean squared velocity at each energy in bins of 0.005 meV, on up to eight randomly shifted k-meshes.", "BoltzTraP2 interpolated the bands from 274 k-points that symmetry leaves distinct, and misses further points near the edges by about 1 meV. The crystal's lattice planes lie up to 8.3 Å apart, so each k-point near a band edge was put on a line of 16 across the zone, at right angles to those planes. As a check, the sums were repeated with lines of half as many, and with a Fourier series that is smoother from one line to the next, each time with other random shifts. That changes the given tables of Seebeck coefficients and conductivities by 4% or less, with a coefficient's size taken as at least 86 μV/K and at most 500.", "A null Seebeck coefficient at one doping is where the Fermi level would lie over 0.5 eV beyond the gap, which wasn't calculated."]}, "run_times": {"this_property": ["r²SCAN+SOC single point with band energies, 3 runs (12 atoms, 45 k-points): from 13 s (bands at 35 k-points) to 17 s (bands at 49 k-points) on 16 vCPUs (AMD EPYC), summing to 44 s.", "r²SCAN+SOC single point with band energies (12 atoms, 45 k-points, bands at 189 k-points): 59 s on 16 vCPUs (Intel Xeon).", "BoltzTraP2, band interpolation and Boltzmann transport, 3 runs (12 atoms, 12 bands): from 11 s (274 irreducible k-points) to 16 s (194 irreducible k-points) on 4 vCPUs (AMD EPYC), summing to 42 s.", "BoltzTraP2, band interpolation and search for valleys (12 atoms, 12 bands, 91 irreducible k-points): 3 s on 4 vCPUs (AMD EPYC).", "Together these used 30 vCPU-minutes."]}}